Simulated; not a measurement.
{"formula": "HoMnTeO6", "space_group": "C2/c", "property": "magnetic ground state among collinear orders", "method": {"name": "r²SCAN+U (U = 1.7 eV on Mn)", "program": "our DFT code", "known_error": "On oxides and halides with a U in our tests, it told rightly whether a magnet has a net moment or is an antiferromagnet in 158 of 184, missed measured ordered moments by 0.3 μB on average, and gave an order to 10 of 11 that really have none. Its competing phases and elements may have used any of our builds. Put on one zero, their energies agreed within 0.13 meV per atom in nine of ten, but about one magnetic run in fifty ended in another state."}, "notes": ["The moments are spins alone, and a site's is that within a sphere whose radius is about 0.4 of its atom's shortest bond.", "A label such as O2 counts that element's sites, in the structure's order.", "The values with spin–orbit coupling rest on a further run, with no atom moved and the spins started along c. All the others leave it out. That run, and the one without it on the same k-points, are VASP's in r²SCAN+U, since our DFT code can't add it with our PAW files that hold 4f electrons in the core. VASP's hold them there too.", "Ho is calculated as trivalent, with its 4f electrons held in the core, so their moment and levels are left out. Its PAW file is pslibrary's, regenerated with an added f projector that was set by agreement with VASP.", "VASP's runs for spin–orbit coupling didn't start from the ground state's filling of the orbitals, and with a U they may have ended in others.", "In our tests on oxides, the gap in r²SCAN with a U missed measured ones by 0.5 eV on average, and was about as often too wide as too narrow.", "The ground state's values with spin–orbit coupling are our DFT code's without it, plus the changes that VASP finds in r²SCAN+U, since our DFT code can't add it with our PAW files that hold 4f electrons in the core.", "With a U, an order of the d orbitals can distort a crystal far more than it really does."], "caution": "Some of these results are doubtful; see the notes after them.", "values": {"magnetic_order_without_4f_moments": "antiferromagnetic", "kind_of_order_is_decided_in_this_method": true, "net_moment_without_4f_moments_μB_per_formula_unit": 0.0, "site_moments_without_4f_moments_μB": {"Mn": [3.36, -3.36], "O2": [0.06, -0.06]}, "with_spin_orbit": {"sizes_of_spin_moments_without_4f_moments_μB": {"Mn": 3.36}}, "without_it_on_the_same_k_points": {"sizes_of_spin_moments_without_4f_moments_μB": {"Mn": 3.37}}, "list_of_orders": [{"order": "the ground state's order (spins opposed in all of the Mn–Mn pairs at 5.10 Å and none at 5.61 Å)", "energy_meV_per_magnetic_atom": -0.9}, {"order": "spins opposed in all of the Mn–Mn pairs at 5.10 Å and half at 5.61 Å", "energy_meV_per_magnetic_atom": -0.8}, {"order": "spins opposed in all of the Mn–Mn pairs at 5.10 Å and all at 5.61 Å", "energy_meV_per_magnetic_atom": -0.8}, {"order": "parallel spins", "energy_meV_per_magnetic_atom": 0}]}, "structure": {"cell": {"a": 5.273, "b": 8.725, "c": 9.642, "beta": 91.5}, "sites": [["Ho", "4a", 0, 0, 0], ["Mn", "4e", 0, 0.3291, 0.25], ["Te", "4e", 0, 0.6664, 0.25], ["O", "8f", 0.1375, 0.4977, 0.36], ["O", "8f", 0.1562, 0.1877, 0.8685], ["O", "8f", 0.1885, 0.1729, 0.3549]], "relaxed_in": "r²SCAN+U (U = 1.7 eV on Mn)", "starting_structure": "a calculated one from the Open Quantum Materials Database"}, "ground_state": {"method": "r²SCAN+U", "program": "our DFT code", "energy_above_hull_meV_per_atom": 2}, "notes_on_the_results": {"notes": ["By their coarse meshes of k-points, the list's energies can be several meV off.", "The crystal's relaxation began in space group P-31c with 18 atoms in the primitive cell, and didn't keep that symmetry.", "Spins are opposed in all of the Mn–Mn pairs at 5.10 Å and in none at 5.27 Å. The spins form alternating (1 0 −1) layers, 2.3 Å apart.", "This is the lowest state found from ten collinear starts. The list's distances and energies, per Mn, are from rougher runs with fewer k-points, on the structure relaxed from parallel spins. With the full k-points, and relaxed only where that promised a gain, this state lies 0.9 meV per Mn below parallel spins. Relaxing this order promised next to no gain, so its structure is the one to which the parallel start relaxed. The list leaves out further states, from +0.1 up.", "The electrons with a U may settle in several states, and this is the lowest that a search found in this cell. The orbitals with a U have less symmetry than the starting structure, and the atoms were free to follow. A run that starts from free atoms' orbitals, with high parallel spins, ends instead in a metal. That lies 10 meV per atom above the lowest state that a search of the orbitals finds, with both on a starting guess that a learned potential had relaxed and DFT hadn't."]}}